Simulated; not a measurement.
{"formula": "Zn8Al", "space_group": "I4/mmm", "property": "orbital make-up of the electronic states", "method": {"name": "r²SCAN, with Löwdin's projections of the states", "program": "our DFT code", "known_error": "In our tests on 61 crystals, our DFT code and VASP agreed within 0.05 eV on a centre and 1 point on a share nine times in ten, but another choice of orbitals often changes a share by 10 to 60% of itself, and typically moves a centre by 0.1 eV, or by 0.3 for an early metal's d and 0.7 for a metal's p."}, "notes": ["Our DFT code projects the states on free atoms' orbitals, made orthogonal by Löwdin's method, and our own script averages over energy, so counts and shares are approximate.", "A shell's centre is the mean energy of the middle 80% of its filled states, over all its element's atoms, and its marks are the means around their 10% and 90% points. Its count includes its share of the bonds, so a formally empty shell has one too.", "In our tests against measurement (in arXiv:1505.05245 and arXiv:2007.11150), r²SCAN put the d states of Zn and Cd 1.6 to 3.2 eV too high.", "Energies are from the Fermi level, and states are counted down to −17 eV. A shell may have gaps between its marks, so its centre is a mean and needn't be a level. Weight in a distant band can pull a mark far out, and the centre too.", "Densities of states are of both spins, and are converged to about 5%, except beside narrow peaks and in dips. Those at the Fermi level are averaged over about 0.1 eV, so beside a steep edge they take in its tail."], "caution": "Some of these results are doubtful; see the notes after them.", "values": {"filled_shells": {"Zn 3d": {"electrons_per_atom": 10.0, "centre_eV": -7.91, "lower_mark_eV": -8.5, "upper_mark_eV": -7.4}, "Al 3p": {"electrons_per_atom": 3.4, "centre_eV": -4.31, "lower_mark_eV": -8.7, "upper_mark_eV": -0.9}}, "states_at_the_fermi_level_per_eV_per_atom": 0.28, "mean_states_per_eV_per_atom_in_ranges_from_the_fermi_level": {"−1.5 to 0 eV": 0.3, "−0.3 to 0 eV": 0.28, "0 to 0.3 eV": 0.27, "0 to 1.5 eV": 0.27}, "shares_at_the_fermi_level_percent": {"Al 3p": 13, "Zn 3d": 3, "the rest": 84}, "states_at_the_fermi_level_per_eV_per_atom_of_its_element": {"Zn 3d": 0.009, "Al 3p": 0.33}}, "structure": {"cell": {"a": 8.231, "c": 3.875}, "sites": [["Zn", "8h", 0.3324, 0.3324, 0], ["Zn", "8i", 0.3343, 0, 0], ["Al", "2a", 0, 0, 0]], "relaxed_in": "r²SCAN", "starting_structure": "a calculated one from the Alexandria database"}, "ground_state": {"method": "r²SCAN", "program": "our DFT code", "energy_above_hull_meV_per_atom": 34, "magnetic_order": "none"}, "notes_on_the_results": {"notes": ["Within 1.5 eV of the Fermi level the density of states, per eV and atom and averaged over about 0.1 eV, is highest (0.31) at −0.45 eV. Within 1.5 eV of the Fermi level it is lowest (0.26) at +1.30 eV.", "The rest of the states lies in shells that aren't named, such as most elements' outer s, or in no orbital, as between the atoms. At the Fermi level it is so large that the named shells are a poor description. Most metals' empty p shells aren't projected on, so their neighbours' counts and shares take in part of that weight."]}, "run_times": {"this_property": ["Our DFT code, r²SCAN single point with density of states (9 atoms, 10×10×10 k-mesh, 19×19×19 k-mesh for the density of states): 23 s on 16 vCPUs (AMD EPYC)."]}}